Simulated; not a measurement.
{"property": "core-level binding energies and their shifts (XPS)", "surface": "bare RuAl(110)", "species": "tBuNH2 (tert-butylamine), adsorbed whole. Its N is bonded to 1 Ru of the surface.", "structure_from": "r²SCAN+rVV10 in our DFT code relaxed it, after a search with a learned potential. It's the lowest structure found in which the adsorbate stays whole, and its reactions, which may lead lower, weren't searched for. In that functional it lies at -1.48 eV from the clean slab and the free adsorbate.", "series": ["Core levels after adsorption of ammonia and the primary amines, RNH2, on bare RuAl(110), changing the group R", "Core levels after adsorption of tBuNH2 on bare silicides and aluminides, changing the compound"], "slab": "The slab was cut from the bulk crystal, with 4 atomic layers. The lowest 2 are held at the bulk's places. Here its cell has 32 Ru, 32 Al, 4 C, N and 11 H in all, on 1.00 nm², which makes 1.00 of the added species per nm².", "definition": "A binding energy is the energy that takes one electron out of that atom's core shell, with the other electrons relaxed and the nuclei held, as in the main line of an X-ray photoelectron spectrum (XPS). It counts from the Fermi level. For a shift from a gas, the clean face's work function is added. A shift is this line less the other, so that a positive one is a higher binding energy. Its initial-state part is the change in the depth of the shell's Kohn–Sham level without a hole, and its final-state part is the rest, which is negative where the hole is better screened. Satellites, multiplets and vibrations are left out.", "method": "Plane-wave PAW DFT in VASP 6.6.1, in r²SCAN, RPBE and PBEsol, all on that one structure, with a cutoff of 450 eV, real-space projectors, Gaussian smearing of 0.15 eV, a Γ-centred 3×3 mesh, and the Coulomb kernel cut off across the vacuum. The PAW files are Ru, Al_GW, C, N_GW and H. Each energy is the difference of two self-consistent total energies, with and without the hole (ΔSCF). The hole is spherical and has no spin, and the rest of the core is frozen. The runs have no spin. The electron goes to the Fermi level. Our own classical correction, for a charge and its mirror image with the calculated dipole, takes out the repulsion of the hole's periodic images. Charges are Bader's, from critic2, and count the hole's own. They're only a rough guide to a shift, since a hole makes its atom's basin swell, and the border between two atoms of one element moves easily. So a species' gain of Bader electrons overstates what the hole draws from the slab, most of all where its atom is bonded to the surface. A bond here is a distance within about 0.4 Å of the sum of two covalent radii.", "scale": "The calculation gives only differences, so each functional is made to match one measured line of each element, which no shift depends on: N 1s at 405.52 eV in NH3 gas (as given by Jana and Herbert, 2023); C 1s at 290.84 eV in CH4 gas (as given by Wang and Chong, 2025); Ru 3d5/2 at 280 eV from the Fermi level in ruthenium (as given by the X-Ray Data Booklet); Al 2p3/2 at 72.7 eV from the Fermi level in aluminium (as given by Preobrajenski et al., 2021).", "known_errors": "Our lab check was on faces of metals, clean and with atoms or small molecules. r²SCAN missed 19 measured shifts of the substrate's own top atoms by 0.07 eV on average, or 20% of their mean size (RPBE by 0.06 eV and PBEsol by 0.06 eV), and by 0.1 at most, and had the right sign in 15 of the 15 of 0.2 eV or more. It missed 34 binding energies by 0.20 eV on average, or 0.05% (RPBE by 0.26 eV and PBEsol by 0.27 eV), and by 0.7 at most. In a change of those from one species or surface to another it missed by 0.29 eV, or 23% of the changes' mean size. That met our own marks. It had no case like this one, with such a species on this sort of substrate, so these values' errors may be larger. The scale of Ru and Al is set in a metallic crystal, and carries over to other materials less well. On such scales r²SCAN's binding energies of gases were off from measurements by -0.1 to +0.1 eV for Sn, -1.2 to -0.3 eV for Ti, -1.1 to -0.3 eV for Cr, +0.3 to +0.4 eV for Fe and +0.2 to +0.9 eV for Co (at most 0.3%), and no other element was tested. A distance between such a line and another element's has that error too, and shifts between like compounds should be surer. On the molecules by which we chose the PAW files, r²SCAN's shifts differed on average from those of all-electron PySCF, whose whole core relaxes, by 0.04 eV for N (1%; 8 molecules; 0.02 eV in the final-state part alone), 0.05 eV for C (1%; 10 molecules; 0.03 eV in the final-state part alone), 0.34 eV for Ru (5%; 3 molecules; 0.07 eV in the final-state part alone) and 0.15 eV for Al (6%; 6 molecules; 0.09 eV in the final-state part alone). In tests on Al, Cu or Ru, a line moved by 0.02 eV on average and 0.07 at most with the holes twice as far apart, at the same coverage (6 holes, in PBEsol); by 0.01 eV on average and 0.02 at most with a finer k-mesh (6 holes, in PBEsol); by 0.04 eV on average and 0.14 at most with a cutoff of 600 eV and exact projectors (6 holes, in r²SCAN). At the top of a tall species the holes' distance moved one by 0.11 eV. No thicker slab of a metal was tested. No shift of a surface species from a free molecule was checked against measurements, and such a one also has the error of the face's vacuum level. The lines are for this coverage, and include the field of the species in the other cells. In three PBEsol tests outside metals, a quarter of the coverage moved a line by 0.14 to 0.37 eV, or 14 to 27% of the species' change to the vacuum level. A line also depends on its structure: bonds 0.02 Å shorter moved one molecule's Hf 4f by 0.22 eV.", "substrate": {"about": "Its own lines are of a hole in a supercell of 128 atoms of the bulk crystal, at the slab's calculated lattice. The scales' crystals have lattices of their own, so even a pure metal's line can differ a little from the one that sets its scale.", "binding_energy_eV": {"Ru 3d5/2": {"r²SCAN": 278.67, "RPBE": 278.71, "PBEsol": 278.68}, "Al 2p3/2": {"r²SCAN": 71.62, "RPBE": 71.71, "PBEsol": 71.67}}, "clean_face's_work_function_eV": {"r²SCAN": 4.75, "RPBE": 4.58, "PBEsol": 4.8}, "work_function_with_the_species_in_r²SCAN_eV": 3.55}, "lines": [{"line": "N 1s", "atom": "N1", "which_is": "N in tBuNH2, bonded to 2 H and C, and to Ru of the surface", "atoms_like_it_with_itself": 1, "bond_lengths_ang": {"H": [1.02, 1.02], "C": [1.5], "surface Ru": [2.26]}, "height_over_the_clean_face's_outermost_heavy_atom_ang": 2.4, "binding_energy_eV": {"r²SCAN": 399.73, "RPBE": 399.76, "PBEsol": 399.78}, "shifts": [{"from": "free tBuNH2's N bonded to 2 H and C", "eV": {"r²SCAN": -0.05, "RPBE": -0.15, "PBEsol": 0.0}, "initial-state_part_in_r²SCAN_eV": 2.73, "final-state_part_in_r²SCAN_eV": -2.78}], "in_r²SCAN": {"bader_charge_without_and_with_the_hole_e": [-1.13, -1.24], "species'_gain_of_bader_electrons_with_the_hole": 0.43, "correction_for_the_hole's_images_already_included_eV": -0.05}}, {"line": "C 1s", "atom": "C2", "which_is": "C in tBuNH2, bonded to N and 3 C", "atoms_like_it_with_itself": 1, "bond_lengths_ang": {"N": [1.5], "C": [1.52, 1.52, 1.53]}, "height_over_the_clean_face's_outermost_heavy_atom_ang": 3.4, "doubt": "With a hole in every cell the work function is under 2 eV, so the species probably draws too many electrons. In one such test, putting the holes twice as far apart cut those by 30%, and the line by 0.11 eV.", "binding_energy_eV": {"r²SCAN": 286.55, "RPBE": 286.55, "PBEsol": 286.6}, "shifts": [{"from": "free tBuNH2's C bonded to N and 3 C", "eV": {"r²SCAN": -0.18, "RPBE": -0.3, "PBEsol": -0.21}, "initial-state_part_in_r²SCAN_eV": 1.75, "final-state_part_in_r²SCAN_eV": -1.93}], "in_r²SCAN": {"bader_charge_without_and_with_the_hole_e": [0.35, -0.73], "species'_gain_of_bader_electrons_with_the_hole": 0.38, "correction_for_the_hole's_images_already_included_eV": -0.14}}, {"line": "C 1s", "atom": "C3", "which_is": "C in tBuNH2, bonded to 3 H and C", "atoms_like_it_with_itself": 3, "bond_lengths_ang": {"H": [1.09, 1.09, 1.11], "C": [1.52]}, "height_over_the_clean_face's_outermost_heavy_atom_ang": 3.1, "binding_energy_eV": {"r²SCAN": 284.74, "RPBE": 284.75, "PBEsol": 284.7}, "shifts": [{"from": "free tBuNH2's C bonded to 3 H and C", "eV": {"r²SCAN": -0.86, "RPBE": -1.0, "PBEsol": -0.9}, "initial-state_part_in_r²SCAN_eV": 1.56, "final-state_part_in_r²SCAN_eV": -2.42}], "in_r²SCAN": {"bader_charge_without_and_with_the_hole_e": [-0.01, -1.11], "species'_gain_of_bader_electrons_with_the_hole": 0.37, "range_of_the_like_atoms'_initial-state_shifts_from_this_one_eV": [-0.2, 0.05], "correction_for_the_hole's_images_already_included_eV": -0.08}}, {"line": "Ru 3d5/2", "atom": "Ru4", "which_is": "surface Ru bonded to 6 Al and 4 Ru, and to N of the species", "atoms_like_it_with_itself": 1, "bond_lengths_ang": {"Al": [2.58, 2.58, 2.59, 2.59, 2.66, 2.68], "Ru": [2.97, 3.03, 3.08, 3.08], "species N": [2.26]}, "height_over_the_clean_face's_outermost_heavy_atom_ang": 0.2, "binding_energy_eV": {"r²SCAN": 278.86, "RPBE": 278.88, "PBEsol": 278.88}, "shifts": [{"from": "the substrate's own line", "eV": {"r²SCAN": 0.2, "RPBE": 0.17, "PBEsol": 0.19}, "initial-state_part_in_r²SCAN_eV": 0.32, "final-state_part_in_r²SCAN_eV": -0.12}], "in_r²SCAN": {"bader_charge_without_and_with_the_hole_e": [-1.49, -1.36], "correction_for_the_hole's_images_already_included_eV": 0.0}}], "agreement_of_the_functionals": {"shifts_whose_sign_they_agree_on": 3, "shifts_whose_sign_they_disagree_on": 0, "other_shifts_within_0.1_eV_of_zero_in_one_or_more": 1, "their_mean_span": "0.11 eV, or 33% of the shifts' mean size"}, "clean_face's_top_atoms'_binding_energies_in_r²SCAN_eV": ["Ru bonded to 6 Al and 4 Ru, 0.0 Å deep: 278.53", "Ru bonded to 8 Al and 6 Ru, 2.1 Å deep: 278.81"], "structure": {"about": "In Å, with z along the outward normal. The atoms with lines are numbered, and the rest of the species and the slab's nearest atoms follow.", "cell_ang": [[11.907, 0.0, 0.0], [-5.954, 8.42, 0.0], [0.0, 0.0, 22.0]], "atoms": ["N1 0.00 0.00 0.00", "C2 0.97 -0.47 1.04", "C3 2.38 -0.02 0.68", "Ru4 0.04 -0.17 -2.25", "C 0.89 -1.99 1.15", "C 0.56 0.16 2.38", "H -0.13 -2.31 1.37", "H 1.20 -2.47 0.22", "H 1.54 -2.34 1.94", "H 1.24 -0.15 3.17", "H 0.61 1.25 2.32", "H -0.45 -0.13 2.65", "H 2.70 -0.49 -0.27", "H 3.09 -0.33 1.44", "H 2.44 1.07 0.57", "H -0.92 -0.38 0.23", "H -0.10 1.01 0.11", "Ru 3.00 -0.17 -2.39", "Al 1.50 -2.28 -2.46", "Al -1.47 -2.25 -2.42", "Al -1.48 1.93 -2.43", "Al 1.51 1.95 -2.45", "Al 1.49 -0.17 -4.47", "Al -1.45 -0.17 -4.48", "Ru -2.99 -0.16 -2.43", "Ru 0.01 -2.26 -4.51", "Ru 0.01 1.93 -4.51", "Al 4.49 -2.27 -2.41", "Ru 0.01 -4.38 -2.42"]}, "run_times": ["the ground state of a slab in VASP, in PBEsol and then RPBE and then r²SCAN (80 atoms): 847 s on 16 vCPUs (Intel Xeon).", "a core hole of a slab in VASP, in PBEsol and then RPBE and then r²SCAN, 4 runs (80 atoms): 827 to 1,165 s each on 16 vCPUs (AMD EPYC, Intel Xeon)."]}